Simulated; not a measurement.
{"formula": "MgMn2Ge4O12", "space_group": "C2", "property": "piezoelectric response", "method": {"name": "r²SCAN+U (U = 1.7 eV on Mn), from the Berry phases and stresses of strained cells, the Born charges and the vibrations at Γ, at 0 K, with those charges from Berry phases, and with the electronic permittivity in HSE06, in its magnetic order", "program": "dft", "known_error": "In our tests of r²SCAN on three crystals like wurtzite, d₃₃ was 2 to 20% from the measured one, and a soft crystal's coefficients, or those whose electrons' and atoms' parts largely cancel, can be much further off; none of those tests was on a magnet."}, "notes": ["Perturbation theory here doesn't take r²SCAN with spin, so the electronic permittivity, on which k² and g rest in part, is HSE06's. In our tests HSE06's electronic permittivity was 5% below the measured one in MnO, and 7 to 25% below PBEsol+U's in four oxides.", "The coefficients are the independent ones of one domain, in Voigt's notation, with x along a and y in the plane of a and b. e is for a held strain, and d for a free crystal. Both change sign in the inverted crystal.", "The remaining notes are on the crystal's structure and ground state.", "In our tests on oxides, the gap in r²SCAN with a U missed measured ones by 0.5 eV on average, and was about as often too wide as too narrow.", "r²SCAN+U can choose the wrong magnetic order, or give one to a crystal that really has none."], "caution": "The crystal's structure or ground state is in some doubt; see the notes after the results.", "values": {"largest_longitudinal_e_C_per_m2": 0.47, "largest_longitudinal_d_pC_per_N": 3.3, "largest_shear_d_pC_per_N": 7.0, "size_of_hydrostatic_d_pC_per_N": 2.4, "largest_longitudinal_g_mV_m_per_N": 41.1, "largest_thickness_coupling_k2_percent": 1.5, "largest_shear_thickness_coupling_k2_percent": 2.1, "largest_clamped_film_e31f_C_per_m2": 0.51, "largest_harvesting_figure_GPa": 2.6, "e_C_per_m2": {"e14": 0.01, "e16": 0.13, "e21": 0.5, "e22": 0.36, "e23": -0.07, "e25": -0.12, "e34": 0.01, "e36": -0.38}, "d_pC_per_N": {"d14": 0.6, "d16": 2.3, "d21": 3.4, "d22": 1.6, "d23": -2.6, "d25": -3.2, "d34": -1.0, "d36": -6.6}, "elastic_constants_GPa": {"C11": 191, "C12": 81.6, "C13": 89.9, "C22": 171, "C23": 71.0, "C33": 196, "C44": 52.5, "C55": 56.8, "C66": 59.2, "C15": 15.2, "C25": 2.3, "C35": -4.2, "C46": -9.5}}, "structure": {"cell": {"a": 9.841, "b": 8.628, "c": 5.644, "beta": 108.42}, "sites": [["Mg", "2a", 0, -0.0014, 0], ["Mn", "2a", 0, 0.3647, 0], ["Mn", "2b", 0, 0.1934, 0.5], ["Ge", "4c", 0.1993, 0.6846, 0.9763], ["Ge", "4c", 0.2041, 0.8681, 0.4884], ["O", "4c", 0.1106, 0.3543, 0.4105], ["O", "4c", 0.112, 0.185, 0.9217], ["O", "4c", 0.121, 0.0473, 0.4079], ["O", "4c", 0.1259, 0.7736, 0.6866], ["O", "4c", 0.1332, 0.8041, 0.1703], ["O", "4c", 0.1492, 0.4954, 0.9884]], "relaxed_in": "r²SCAN+U (U = 1.7 eV on Mn)", "starting_structure": "a calculated one from the Materials Project"}, "ground_state": {"method": "r²SCAN+U", "program": "dft", "energy_above_hull_meV_per_atom": 65, "magnetic_order": "ferromagnetic", "kind_of_order_is_decided_in_this_method": false}, "notes_on_the_results": {"notes": ["The longitudinal e is largest in size along (x, y, z) = (−0.62, 0.73, 0.29), at +0.47 C/m². Of that, +0.01 comes from the electrons with the atoms held, and +0.46 from the atoms' shifts.", "A plate's most nearly longitudinal thickness vibration has a coupling k² of up to 1.5%, with the plate's normal along (x, y, z) = (−0.60, 0.76, 0.26). Along it, the static permittivity with the cell held is 8.7, and the stiffness against stretching is 190 GPa. A shear thickness vibration's k² is up to 2.1%, with the normal along (x, y, z) = (−0.16, 0.79, 0.59). Its motion is along (x, y, z) = (0.88, −0.11, 0.47), with an e of 0.31 C/m² in size and a stiffness at zero field of 50.5 GPa. The static permittivity along that normal is 9.8.", "In a film that its substrate holds in the plane, the transverse coefficient e₃₁,f, which is the charge on its faces for a stretch in the plane, is up to 0.51 C/m² in size, with the film's normal along (x, y, z) = (0.20, 0.48, 0.86). With that normal, e₃₁,f is +0.51 C/m² for a stretch along (x, y, z) = (0.81, −0.57, 0.12), against −0.02 for one across that. Of the +0.51, +0.05 comes from the electrons with the atoms held, and +0.46 from the atoms' shifts, to which the vibration at 156 cm⁻¹ (35% O, 31% Ge and 24% Mg, by kinetic energy) gives +0.36. The harvesting figure e₃₁,f²/ε is up to 2.6 GPa, with the normal along (x, y, z) = (0.28, 0.59, 0.76), where e₃₁,f is 0.50 C/m² in size and the film's relative permittivity is 10.8.", "In size, the largest longitudinal d is 3.3 pC/N, along (x, y, z) = (−0.70, 0.65, 0.29). The largest voltage coefficient g of a plate with electrodes on its faces, which is d over the free crystal's permittivity, both along its normal, is 41.1 mV m/N, along (x, y, z) = (−0.71, 0.66, 0.25). The largest shear coefficient of any cut is 7.0 pC/N in size, with the field along (x, y, z) = (−0.25, 0.00, 0.97), and the shear in the plane normal to the field. The hydrostatic coefficient, which is the polarisation that an equal pressure on all sides gives, is 2.4 pC/N in size. For a field along the polar axis, in whichever sense gives the larger result, the least of the three principal strain coefficients is −3.0 pC/N.", "For comparison, the crystal was relaxed again and calculated wholly in PBEsol, with a U of 3.9 eV on Mn. Its volume there is 0.4% larger. Its gap on the k-mesh is then 0.94 eV. That gives a largest longitudinal e of 0.48 C/m² and d of 3.9 pC/N. That relaxation, and any run in PBEsol with phonons or Berry phases, count in this record's times, but not in its values.", "The remaining notes are on the crystal's structure and ground state.", "The magnetic order is undecided, since the lowest states are too close to rank with confidence.", "The gap depends on the order: in r²SCAN+U and on the same k-points, another state, with opposed spins and no net moment, has a gap that is 0.07 eV wider."]}, "run_times": {"this_property": ["r²SCAN+U finite-difference Γ-point phonons with their ground state (19 atoms, 96 k-points, spin-polarised): 19 min on 16 vCPUs (Intel Xeon).", "r²SCAN+U single point with Berry-phase polarisation, 67 runs (19 atoms, spin-polarised): from 26 s (150 k-points) to 2.1 min (252 k-points) on 16 vCPUs, summing to 86 min.", "HSE06 single point (19 atoms, 36 k-points, spin-polarised): 5.4 min on 16 vCPUs (Intel Xeon).", "HSE06 DFPT permittivity and Born charges with their ground state (19 atoms, 36 k-points, further k-points of its own for the field's response, spin-polarised): 8.3 min on 32 vCPUs (Intel Xeon).", "PBEsol+U single point, 4 runs (19 atoms, spin-polarised): from 18 s (30 k-points, light settings) to 54 s (45 k-points) on 4 vCPUs (Intel Xeon), summing to 2.2 min.", "PBEsol+U single point, 2 runs (19 atoms, spin-polarised): 41 s (240 k-points) and 44 s (175 k-points) on 16 vCPUs (Intel Xeon).", "PBEsol+U search for the lowest filling of the orbitals, 2 runs (19 atoms, 12 k-points, spin-polarised, light settings): 15 to 34 s each on 4 vCPUs (Intel Xeon).", "PBEsol+U relaxation, 2 runs (19 atoms, spin-polarised): 10 s (75 k-points, 2 steps) and 38 s (45 k-points, 7 steps) on 16 vCPUs.", "PBEsol+U single point with band energies, 3 runs (19 atoms, 175 k-points, spin-polarised): from 31 s (bands at 15 k-points) to 80 s (bands at 174 k-points) on 16 vCPUs (Intel Xeon), summing to 2.6 min.", "PBEsol+U DFPT Γ-point phonons, permittivity and Born charges with their ground state (19 atoms, 96 k-points, further k-points of its own for the field's response, spin-polarised): 5.4 min on 16 vCPUs (Intel Xeon).", "PBEsol+U single point with Berry-phase polarisation, 9 runs (19 atoms, 392 k-points, spin-polarised): 43 s to 2.6 min each on 16 vCPUs, summing to 13 min.", "Together these used 41 vCPU-hours."]}}